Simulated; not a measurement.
{"formula": "YNiCu2Ga", "space_group": "Imm2", "property": "orbital make-up of the electronic states", "method": {"name": "r²SCAN, with Löwdin's projections of the states", "program": "our DFT code", "known_error": "In our tests on 61 crystals, our DFT code and VASP agreed within 0.05 eV on a centre and 1 point on a share nine times in ten, but another choice of orbitals often changes a share by 10 to 60% of itself, and typically moves a centre by 0.1 eV, or by 0.3 for an early metal's d and 0.7 for a metal's p."}, "notes": ["Our DFT code projects the states on free atoms' orbitals, made orthogonal by Löwdin's method, and our own script averages over energy, so counts and shares are approximate.", "A shell's centre is the mean energy of the middle 80% of its filled states, over all its element's atoms, and its marks are the means around their 10% and 90% points. Its count includes its share of the bonds, so a formally empty shell has one too.", "Energies are from the Fermi level, and states are counted down to −12 eV, or −17 for Y 4d, Ga 4s and Ga 4p. A shell may have gaps between its marks, so its centre is a mean and needn't be a level. Weight in a distant band can pull a mark far out, and the centre too.", "Densities of states are of both spins, and are converged to about 5%, except beside narrow peaks and in dips. Those at the Fermi level are averaged over about 0.1 eV, so beside a steep edge they take in its tail.", "The rest of the states lies in shells that aren't named, such as most elements' outer s, or in no orbital, as between the atoms. Most metals' empty p shells aren't projected on, so their neighbours' counts and shares take in part of that weight.", "The d shell of Y is wide enough to take in part of the neighbours' states, so its weight in the filled states and at the Fermi level can be too high."], "structure": {"cell": {"a": 3.834, "b": 3.925, "c": 10.529}, "sites": [["Y", "2a", 0, 0, 0], ["Ni", "2a", 0, 0, 0.3921], ["Cu", "2a", 0, 0, 0.6155], ["Cu", "2b", 0, 0.5, 0.2587], ["Ga", "2b", 0, 0.5, 0.756]], "relaxed_in": "r²SCAN", "starting_structure": "a calculated one from the Alexandria database"}, "values": {"filled_shells": {"Y 4d": {"electrons_per_atom": 2.1, "centre_eV": -2.51, "lower_mark_eV": -5.6, "upper_mark_eV": -0.4}, "Ni 3d": {"electrons_per_atom": 8.9, "centre_eV": -1.86, "lower_mark_eV": -3.3, "upper_mark_eV": -0.9}, "Cu 3d": {"electrons_per_atom": 9.7, "centre_eV": -3.3, "lower_mark_eV": -4.1, "upper_mark_eV": -1.9}, "Ga 4s": {"electrons_per_atom": 1.3, "centre_eV": -6.78, "lower_mark_eV": -8.9, "upper_mark_eV": -1.7}, "Ga 4p": {"electrons_per_atom": 2.6, "centre_eV": -3.29, "lower_mark_eV": -5.9, "upper_mark_eV": -0.5}}, "states_at_the_fermi_level_per_eV_per_atom": 0.55, "mean_states_per_eV_per_atom_in_ranges_from_the_fermi_level": {"−1.5 to 0 eV": 0.79, "−0.3 to 0 eV": 0.53, "0 to 0.3 eV": 0.56, "0 to 1.5 eV": 0.55}, "shares_at_the_fermi_level_percent": {"Y 4d": 26, "Ga 4p": 21, "Ni 3d": 21, "Cu 3d": 9, "Ga 4s": 3, "the rest": 21}, "states_at_the_fermi_level_per_eV_per_atom_of_its_element": {"Y 4d": 0.72, "Ni 3d": 0.58, "Cu 3d": 0.12, "Ga 4s": 0.076, "Ga 4p": 0.58}}, "ground_state": {"method": "r²SCAN", "program": "our DFT code", "energy_above_hull_meV_per_atom": 97, "magnetic_order": "none"}, "notes_on_the_results": {"notes": ["Within 1.5 eV of the Fermi level the density of states, per eV and atom and averaged over about 0.1 eV, is highest (2.67) at the lower end of that range. Within 1.5 eV of the Fermi level it is lowest (0.43) at the upper end of that range."]}, "run_times": {"this_property": ["Our DFT code, r²SCAN single point with density of states (5 atoms, 10×10×10 k-mesh, 18×18×18 k-mesh for the density of states): 22 s on 16 vCPUs (AMD EPYC)."]}}